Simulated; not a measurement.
{"title": "AlCH₃(g) + NH₂* → NH(AlH(CH₃))*, at a surface Ga atom on otherwise H-covered GaN(0001)", "sort": "insertion in a surface bond", "process": "epitaxy on GaN from the vapour, or its doping, pretreatment or contamination", "equation": "AlCH₃(g) + NH₂* → NH(AlH(CH₃))*", "surface": "H-covered GaN(0001): the face that ends in Ga. Three top atoms in four bear H, except at the reacting site. The site is two neighbouring top atoms (Ga and Ga), of which the first bears NH₂ and the second H. The step takes place at the first of those two atoms. In the equation, * marks a group on the surface.", "molecules": ["monomethylaluminium"], "series": [{"series": "insertion in a surface bond, as the reaction changes (crystal: GaN; face: (0001); cover of the other sites: H; other atom's group: H; at a surface Ga atom, with one top atom in four uncovered)", "what_changes": "the reaction", "here": "AlCH₃(g) + NH₂* → NH(AlH(CH₃))*"}, {"series": "insertion in a surface bond, as the crystal changes (reaction: AlCH₃(g) + NH₂* → NH(AlH(CH₃))*; face: (0001); cover of the other sites: H; other atom's group: H)", "what_changes": "the crystal", "here": "GaN, at a surface Ga atom, with one top atom in four uncovered"}], "method": {"slab": "The slab has 8 atomic layers, and was built at the bulk's r²SCAN+rVV10 lattice constants. Its lowest two layers are held, as is the underside's ending of H on three dangling bonds in four and BF₃ on the fourth. The top's reconstruction and cover were chosen, and weren't tested against others. For this record DFT relaxed all but the 45 held atoms of the slab's 128 (Ga₄₈B₃N₄₉H₁₉F₉), in a periodic cell of 11.01 by 11.01 Å at 120° (1.05 nm²) that is 27.5 Å high.", "dft": "Plane-wave PAW DFT in our DFT code, with a cutoff of 570 eV (around which the plane waves fade out), a 2×2 mesh of k-points shifted from Γ by 0.5 and 0.5 of a step, Gaussian smearing of 0.02 eV and a dipole correction. Each gas is one molecule in a box, at the same cutoff. Structures were converged on r²SCAN+rVV10's own forces, to 0.03 eV/Å unless a doubt says otherwise, by our optimiser, in which a learned potential only chooses the next point. Each energy is then a single point with a search for lower electronic states, magnetic ones included. The values in HSE06-D3(BJ), rev-vdW-DF2, RPBE and ωB97M-V are such single points on r²SCAN+rVV10's structures, and not those methods' own minima or saddles. RPBE has no dispersion term, so can put a state that dispersion binds, as it does a large adsorbed molecule, far too high.", "search": "Paths were searched with the potential PET-MAD (PET-MAD-S 1.6, learned from r²SCAN without spin), with D3(BJ) added. From 2 choices of reacting atoms it relaxed 112 poses with the bonds half made, tried to climb from 20 of them to saddles, and drove the bonds from 10 other starts, and found 5 paths, repeats included. 3 of the lowest paths were then tried in DFT. The record gives one that runs downhill from the gas if there is one, and otherwise the lowest, preferring those without side reactions. Each saddle has a negative curvature in DFT, and was followed down on both sides. A lower path, or another reaction altogether, may exist. Any barrier between the gas and the path's start wasn't searched for in DFT.", "zero_point_terms": "They are harmonic, from the vibrations of 9 atoms at and around the reacting bonds, with all the others held. Each is for r²SCAN+rVV10's own states, and needn't suit a method whose value is between others.", "warnings": "The optimiser's points go through the program's interface for dynamics, which can warn of a trajectory's energy whenever the search jumps to an unrelated structure. A real change of electronic state at a given structure shows against its single point, and is then listed as a doubt."}, "known_errors": ["This sort of step hasn't been checked against measurements. Where 17 of our saddles' energies from the gas were set against experiments, mostly for small molecules on silicon and metals, r²SCAN+rVV10 was off by 0.38 eV on average (70% of their mean size), and too low in 16. On the same structures the error was 0.30 eV (55%) in rev-vdW-DF2, 0.28 eV (51%) in RPBE.", "In 94 random steps of this kind, a second search with two to four times the tries found a path more than 0.1 eV lower, or one with no barrier, in 6, where barriers averaged 1.0 eV. Six slower ones hadn't ended, and neither search can find a mechanism that wasn't among its routes.", "On our structures, mostly of non-metals, VASP's single points repeated 133 of r²SCAN+rVV10's barriers to 0.008 eV on average (1% of their mean size), and 159 reaction energies to 0.012 eV (1%). A finer k-mesh moved such values by under 0.01 eV on average (under 1%), and by 0.17 eV at most.", "Energies are electronic ones, extrapolated to no smearing, with no zero-point, thermal or entropy terms and no spin–orbit coupling. They hold for this slab and coverage, and the slab's size wasn't varied for this case."], "doubts": ["Some of these results are doubtful; see the notes after them."], "reacting_bonds": {"site_and_mechanism": "the Al atom enters the N–H bond", "bonds_to_form": ["Al129–N126", "Al129–H128"], "bonds_to_break": ["N126–H128"]}, "outcome": "Two saddles were found on the path.", "values": [{"quantity": "barrier", "definition": "The energy of saddle 1 less that of the adsorbed complex. The path itself starts 1.67 eV above the latter, and no barrier between those two was calculated. The barrier leaves out saddle 2, since intermediate 1 already has the bonding of the path's end, but for which of some like atoms is which.", "eV": {"r²SCAN+rVV10": 1.98, "HSE06-D3(BJ)": 2.16, "rev-vdW-DF2": 1.84, "RPBE": 1.9, "ωB97M-V": 2.34}, "agreement": "The slab's 4 methods with dispersion span 0.50 eV, or 25% of r²SCAN+rVV10's value.", "zero_point_term_to_add_eV": {"r²SCAN+rVV10": -0.18}}, {"quantity": "saddle's energy from the gas", "definition": "The energy of saddle 1 less that of the reactants apart. It's negative where the saddle lies below the gas's level.", "eV": {"r²SCAN+rVV10": -1.93, "HSE06-D3(BJ)": -1.75, "rev-vdW-DF2": -1.62, "RPBE": -1.11, "ωB97M-V": -1.27}, "agreement": "The slab's 4 methods with dispersion agree on the sign, and span 0.66 eV, or 34% of r²SCAN+rVV10's value. RPBE, without dispersion, has the same sign as r²SCAN+rVV10.", "zero_point_term_to_add_eV": {"r²SCAN+rVV10": -0.05}}, {"quantity": "reverse barrier", "definition": "The energy of saddle 1 less that of the path's end. It's the largest such rise on the way back from the path's end.", "eV": {"r²SCAN+rVV10": 1.63, "HSE06-D3(BJ)": 1.71, "rev-vdW-DF2": 1.44, "RPBE": 1.48, "ωB97M-V": 1.97}, "agreement": "The slab's 4 methods with dispersion span 0.53 eV, or 33% of r²SCAN+rVV10's value.", "zero_point_term_to_add_eV": {"r²SCAN+rVV10": -0.03}}, {"quantity": "adsorption energy", "definition": "The energy of the adsorbed complex less that of the reactants apart. It's negative where the gas binds. The value includes a change of the surface's own, in which Ga1–N126 parted. Only places near the reacting sites were searched.", "eV": {"r²SCAN+rVV10": -3.91, "HSE06-D3(BJ)": -3.91, "rev-vdW-DF2": -3.46, "RPBE": -3.01, "ωB97M-V": -3.61}, "agreement": "The slab's 4 methods with dispersion agree on the sign, and span 0.45 eV, or 12% of r²SCAN+rVV10's value. RPBE, without dispersion, has the same sign as r²SCAN+rVV10.", "zero_point_term_to_add_eV": {"r²SCAN+rVV10": 0.12}}, {"quantity": "reaction energy", "definition": "The energy of the path's end less that of the reactants apart. It's negative where the step releases energy. The product is the minimum in which this path ends, and may not be the lowest.", "eV": {"r²SCAN+rVV10": -3.57, "HSE06-D3(BJ)": -3.46, "rev-vdW-DF2": -3.06, "RPBE": -2.59, "ωB97M-V": -3.24}, "agreement": "The slab's 4 methods with dispersion agree on the sign, and span 0.51 eV, or 14% of r²SCAN+rVV10's value. RPBE, without dispersion, has the same sign as r²SCAN+rVV10.", "zero_point_term_to_add_eV": {"r²SCAN+rVV10": -0.02}}], "rate_constants": {"about": "log₁₀ of rates in s⁻¹ over one saddle at one site, by harmonic transition-state theory. Each takes its method's energies, and r²SCAN+rVV10's quantum vibrations of the atoms that the zero-point terms cover, with those under 50 cm⁻¹ raised to that. The spread is that of the methods with dispersion. It isn't the whole error, since tunnelling, other paths, anharmonic motion and the other atoms' entropy are left out. None is given where a barrier is too low for the theory, or from a molecule that the method binds by under 3kT. They haven't been checked against measurements, and aren't rates of growth or etching.", "tables": [{"of": "From the adsorbed complex over saddle 1. The molecule can desorb instead, so this doesn't rank gases by how readily they react.", "rates": [{"celsius": 700, "log10_per_second": {"r²SCAN+rVV10": 3.4, "HSE06-D3(BJ)": 2.5, "rev-vdW-DF2": 4.1, "RPBE": 3.8, "ωB97M-V": 1.5}, "spread_in_decades": 2.6}, {"celsius": 900, "log10_per_second": {"r²SCAN+rVV10": 5.1, "HSE06-D3(BJ)": 4.3, "rev-vdW-DF2": 5.6, "RPBE": 5.4, "ωB97M-V": 3.5}, "spread_in_decades": 2.1}, {"celsius": 1100, "log10_per_second": {"r²SCAN+rVV10": 6.2, "HSE06-D3(BJ)": 5.5, "rev-vdW-DF2": 6.7, "RPBE": 6.5, "ωB97M-V": 4.9}, "spread_in_decades": 1.8}]}, {"of": "Backwards from the path's end over saddle 1.", "rates": [{"celsius": 700, "log10_per_second": {"r²SCAN+rVV10": 4.0, "HSE06-D3(BJ)": 3.6, "rev-vdW-DF2": 5.0, "RPBE": 4.8, "ωB97M-V": 2.3}, "spread_in_decades": 2.7}, {"celsius": 900, "log10_per_second": {"r²SCAN+rVV10": 5.5, "HSE06-D3(BJ)": 5.1, "rev-vdW-DF2": 6.3, "RPBE": 6.1, "ωB97M-V": 4.0}, "spread_in_decades": 2.3}, {"celsius": 1100, "log10_per_second": {"r²SCAN+rVV10": 6.5, "HSE06-D3(BJ)": 6.2, "rev-vdW-DF2": 7.2, "RPBE": 7.0, "ωB97M-V": 5.3}, "spread_in_decades": 1.9}]}]}, "states": {"about": "All of these are r²SCAN+rVV10's, unless a key names another method. An atom's number is its place in the cell, and a bonded neighbour is any atom within about 1.3 times the sum of the covalent radii, which at a saddle can be a mere contact. Energies count from the surface before the step, with any arriving gas far away. An imaginary wavenumber is from DFT's curvature along a direction that the optimiser's model gave, so its size is a lower limit. Stiff vibrations are the harmonic ones above 1300 cm⁻¹, of the atoms around the reacting bonds alone. A slab's gap and edges are those of the whole thin slab at its k-points, surface states and underside included, so they aren't the material's own. Those points omit Γ, so they can overstate even the slab's gap, and serve only to compare states. Where a molecule has no bound empty level, its LUMO is a state of its box. The dipole is the whole cell's, and is positive where its positive end is on top.", "in_order": [{"state": "the surface before the step", "is": "a minimum", "lengths_Å": {"N126–H128": 1.02}, "stiff_vibrations_per_cm": [1543, 3430, 3526], "bonded_neighbours_Å": {"N126": "H128 1.02, H127 1.02, Ga6 2.08, Ga1 2.09", "H128": "N126 1.02"}, "bader_charges_e": {"N126": -1.3, "H128": 0.4}, "gap_eV": {"r²SCAN+rVV10": 3.23, "HSE06-D3(BJ)": 4.12}, "band_edges_from_the_vacuum_eV": {"r²SCAN+rVV10": {"highest_filled": -6.6, "lowest_empty": -3.37}, "HSE06-D3(BJ)": {"highest_filled": -7.12, "lowest_empty": -3.0}}, "dipole_e_Å": 0.96}, {"state": "the arriving gas", "is": "a molecule of AlCH₃", "stiff_vibrations_per_cm": [1418, 1418, 2980, 3055, 3056], "bonded_neighbours_Å": {"Al129": "C130 1.98"}, "bader_charges_e": {"Al129": 0.81}, "homo_lumo_gap_eV": {"r²SCAN+rVV10": 2.89, "HSE06-D3(BJ)": 3.46}}, {"state": "the adsorbed complex", "is": "a minimum off the path, the lowest that was found with the gas whole, which may lie at another site", "energy_eV": -3.91, "lengths_Å": {"Al129–Ga1": 2.49, "Al129–N126": 1.97}, "stiff_vibrations_per_cm": [1442, 1446, 1555, 3018, 3086, 3099, 3430, 3498], "bonded_neighbours_Å": {"Ga1": "N23 1.99, N13 1.99, N16 2.06, Al129 2.49", "N126": "H127 1.02, H128 1.02, Al129 1.97, Ga6 1.99", "Al129": "H119 1.87, C130 1.95, N126 1.97, Ga1 2.49"}, "bader_charges_e": {"Ga1": 0.58, "N126": -1.48, "Al129": 2.18, "sum over the atoms from the gas": 1.43}, "gap_eV": {"r²SCAN+rVV10": 2.51, "HSE06-D3(BJ)": 3.22}, "dipole_e_Å": 1.07, "other_bonds_since_the_reactants": "Ga1–Al129 and H119–Al129 formed, and Ga1–N126 parted"}, {"state": "the path's start", "is": "a minimum", "energy_eV": -2.24, "lengths_Å": {"Al129–N126": 1.89, "Al129–H128": 2.42, "N126–H128": 1.03}, "other_bonds_since_the_reactants": "H120–Al129 and H125–Al129 formed, and Ga1–N126 parted"}, {"state": "saddle 1", "is": "a saddle", "energy_eV": -1.93, "lengths_Å": {"Al129–N126": 1.83, "Al129–H128": 2.59, "N126–H128": 1.36}, "angles_deg": {"H128–N126–Al129": 107, "N126–H128–Al129": 42}, "imaginary_wavenumber_per_cm": 1215, "stiff_vibrations_per_cm": [1441, 1445, 3020, 3098, 3107, 3502], "bonded_neighbours_Å": {"N126": "H127 1.02, Al129 1.83, Ga6 1.94", "H128": "Ga10 1.88", "Al129": "H120 1.73, H125 1.77, N126 1.83, C130 1.93"}, "bader_charges_e": {"N126": -1.62, "H128": 0.13, "Al129": 2.38, "sum over the atoms from the gas": 1.65}, "gap_eV": {"r²SCAN+rVV10": 1.38, "HSE06-D3(BJ)": 1.94}, "dipole_e_Å": 1.12, "other_bonds_since_the_reactants": "Ga10–H128, H120–Al129 and H125–Al129 formed, and Ga1–N126 parted"}, {"state": "intermediate 1", "is": "a minimum", "energy_eV": -3.55, "lengths_Å": {"Al129–N126": 1.77, "Al129–H128": 3.84, "N126–H128": 3.41}, "other_bonds_since_the_reactants": "Ga10–H128, H120–Al129 and H125–Al129 formed, and Ga1–N126 parted"}, {"state": "saddle 2", "is": "a saddle", "energy_eV": -3.19, "lengths_Å": {"Al129–N126": 1.75, "Al129–H128": 2.84, "N126–H128": 3.14}, "angles_deg": {"H128–N126–Al129": 64, "N126–H128–Al129": 34}, "imaginary_wavenumber_per_cm": 87, "stiff_vibrations_per_cm": [1439, 1445, 1834, 3028, 3102, 3118, 3546], "bonded_neighbours_Å": {"N126": "H127 1.01, Al129 1.75, Ga6 1.87", "H128": "Ga10 1.57", "Al129": "H120 1.70, N126 1.75, C130 1.93"}, "bader_charges_e": {"N126": -1.79, "H128": -0.42, "Al129": 2.36, "sum over the atoms from the gas": 1.64}, "gap_eV": {"r²SCAN+rVV10": 3.18, "HSE06-D3(BJ)": 4.1}, "dipole_e_Å": 1.13, "other_bonds_since_the_reactants": "Ga10–H128 and H120–Al129 formed, and Ga1–N126 parted"}, {"state": "the path's end", "is": "a minimum", "energy_eV": -3.57, "lengths_Å": {"Al129–N126": 1.78, "Al129–H128": 1.82, "N126–H128": 2.88}, "stiff_vibrations_per_cm": [1439, 1445, 1619, 3027, 3102, 3112, 3548], "bonded_neighbours_Å": {"N126": "H127 1.01, Al129 1.78, Ga6 1.86", "H128": "Ga10 1.67, Al129 1.82", "Al129": "N126 1.78, H120 1.79, H128 1.82, C130 1.93"}, "bader_charges_e": {"N126": -1.75, "H128": -0.61, "Al129": 2.38, "sum over the atoms from the gas": 1.66}, "gap_eV": {"r²SCAN+rVV10": 2.83, "HSE06-D3(BJ)": 3.79}, "dipole_e_Å": 0.95, "other_bonds_since_the_reactants": "Ga10–H128 and H120–Al129 formed, and Ga1–N126 parted"}]}, "structures": {"about": "Positions in Å of the reacting groups and the atoms that hold them, with the vacuum along +z. The slab is periodic in its plane, so two bonded atoms may be printed a cell apart. The minima and saddles are r²SCAN+rVV10's.", "the path's start": "Ga6 3.70 3.22 16.31; Ga10 3.67 6.35 16.87; H120 0.89 4.46 17.99; H125 1.01 1.83 18.00; N126 3.45 3.27 18.31; H127 4.08 2.61 18.77; H128 3.82 4.21 18.52; Al129 1.64 3.21 18.84; C130 1.13 3.14 20.70; H131 1.42 4.06 21.21; H132 0.05 3.02 20.81; H133 1.61 2.31 21.22", "saddle 1": "Ga6 3.70 3.24 16.36; Ga10 3.67 6.30 16.73; H120 0.80 4.48 17.98; H125 1.02 1.88 18.01; N126 3.38 3.62 18.24; H127 4.18 3.41 18.84; H128 3.49 4.96 18.04; Al129 1.69 3.28 18.85; C130 1.10 3.20 20.69; H131 1.23 4.17 21.17; H132 0.04 2.93 20.76; H133 1.67 2.46 21.26", "saddle 2": "Ga6 3.68 3.19 16.42; Ga10 3.67 6.34 16.49; H120 1.04 4.67 17.98; H125 0.82 1.80 18.05; N126 3.48 3.13 18.27; H127 4.34 2.94 18.78; H128 3.53 6.26 18.05; Al129 2.17 3.98 19.05; C130 1.64 4.33 20.87; H131 2.27 5.10 21.31; H132 0.60 4.67 20.94; H133 1.74 3.43 21.49", "the path's end": "Ga6 3.67 3.18 16.46; Ga10 3.66 6.34 16.35; H120 1.18 4.85 18.00; H125 0.83 1.62 18.07; N126 3.50 3.33 18.31; H127 4.27 2.93 18.83; H128 3.44 6.20 18.00; Al129 2.72 4.81 18.91; C130 2.36 5.49 20.69; H131 3.29 5.60 21.25; H132 1.87 6.46 20.65; H133 1.71 4.80 21.25"}, "notes_on_the_results": {"doubts": ["As relaxed, the surface differs from the surface as it was built and described: it has gained 1 Ga–N bond.", "As the surface before the step was relaxed, Ga1–N126 formed, so it may differ from its description.", "The path's start lies 1.67 eV above the adsorbed complex. No path up to it was converged, so a higher saddle may lie there. Or a much easier way may start from that complex."]}, "run_times": ["relaxations with the learned potential PET-MAD and D3(BJ) (128 atoms): 127 s on 8 vCPUs (AMD EPYC).", "search for the step's paths with the learned potential PET-MAD and D3(BJ) (133 atoms): 2,662 s on 16 vCPUs (Intel Xeon).", "r²SCAN+rVV10 relaxation in our DFT code, with the learned potential PET-MAD choosing the steps, 3 runs (128 to 133 atoms): 246 to 977 s each on 16 vCPUs (AMD EPYC, AMD EPYC 9755, Intel Xeon Platinum 8488C).", "r²SCAN+rVV10 single point in our DFT code, with a search for lower electronic states, 8 runs (128 to 133 atoms): 137 to 735 s each on 16 vCPUs (AMD EPYC, Intel Xeon).", "r²SCAN+rVV10 relaxation of a molecule in our DFT code, with the learned potential PET-MAD choosing the steps (5 atoms): 22 s on 8 vCPUs (AMD EPYC).", "r²SCAN+rVV10 single point of a molecule in our DFT code, with a search for lower electronic states (5 atoms): 33 s on 8 vCPUs (AMD EPYC).", "r²SCAN+rVV10 search for saddles and their ends in our DFT code, with the learned potential PET-MAD choosing the steps (133 atoms): 2,702 s on 16 vCPUs (Intel Xeon 6975P-C).", "rev-vdW-DF2 single point of a molecule in our DFT code, with a search for lower electronic states (5 atoms): 14 s on 8 vCPUs (AMD EPYC).", "RPBE single point of a molecule in our DFT code, with a search for lower electronic states (5 atoms): 26 s on 8 vCPUs (Intel Xeon).", "HSE06-D3(BJ) single point of a molecule in our DFT code, with a search for lower electronic states (5 atoms): 14 s on 8 vCPUs (AMD EPYC).", "ωB97M-V single point of a molecule in our DFT code, with a search for lower electronic states (5 atoms): 36 s on 8 vCPUs (AMD EPYC).", "rev-vdW-DF2 single point in our DFT code, with a search for lower electronic states (128 atoms): 123 s on 16 vCPUs (AMD EPYC).", "RPBE single point in our DFT code, with a search for lower electronic states (128 atoms): 134 s on 16 vCPUs (AMD EPYC).", "HSE06-D3(BJ) single point in our DFT code, with a search for lower electronic states (128 atoms): 30 s on one H200.", "ωB97M-V single point in our DFT code, with a search for lower electronic states (128 atoms): 59 s on one H200.", "rev-vdW-DF2 single points on 4 structures in our DFT code, with a search for lower electronic states (133 atoms): 788 s on 16 vCPUs (Intel Xeon).", "RPBE single points on 4 structures in our DFT code, with a search for lower electronic states (133 atoms): 1,297 s on 16 vCPUs (Intel Xeon).", "HSE06-D3(BJ) single points on 4 structures in our DFT code, with a search for lower electronic states (133 atoms): 6,011 s on 16 vCPUs (Intel Xeon).", "a run of our DFT code that needed more memory (133 atoms): 1,923 s on 16 vCPUs (Intel Xeon).", "ωB97M-V single points on 4 structures in our DFT code, with a search for lower electronic states (133 atoms): 6,863 s on 32 vCPUs (AMD EPYC).", "r²SCAN+rVV10 force constants by finite differences in our DFT code, 5 runs (128 to 133 atoms): 488 to 2,293 s each on 16 vCPUs (AMD EPYC, Intel Xeon).", "r²SCAN+rVV10 force constants by finite differences in our DFT code (5 atoms): 126 s on 8 vCPUs (Intel Xeon)."]}